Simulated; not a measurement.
{"formula": "Ca2AlVO6", "space_group": "P2_1/c", "property": "relaxed structure and formation energy", "method": {"name": "r²SCAN", "program": "dft", "known_error": "On oxides and halides in our tests, it missed measured formation enthalpies by 0.07 eV per atom and volumes by 1% on average. Its competing phases and elements may have used any of our builds. Put on one zero, their energies agreed within 0.13 meV per atom in nine of ten, but about one magnetic run in fifty ended in another state."}, "notes": ["A learned potential took the relaxation's first steps, and DFT finished it. No distortion of lower symmetry was looked for, except any that an order of spins or orbitals brings, so the crystal may be unstable against one.", "The hull is built from a list of measured and predicted phases of these elements, in the same method. Most of those were relaxed by a learned potential and then loosely by DFT, which in a few left the potential's cell as it was.", "In our tests the cohesive energies of 22 transition metals missed by 0.4 eV per atom on average, and a compound carries its elements' errors in proportion.", "A label such as O1 counts that element's sites, in the structure's order.", "The formation energy is relative to fcc Ca, fcc Al, bcc V and O₂ molecules.", "Our list of phases has no other structure of this formula, so none was compared.", "The gap in r²SCAN is typically 20 to 30% too narrow, by our tests."], "values": {"formation_energy_eV_per_atom": -3.12, "energy_above_hull_meV_per_atom": 46, "cohesive_energy_eV_per_atom": 6.07, "band_gap_eV": 1.92, "gap_is_direct": false, "least_direct_gap_eV": 1.95, "density_g_per_cm3": 4.11, "volume_Å3_per_atom": 10.25, "magnetic_order": "none", "dimensions_of_bonding": 3, "is_polar": false, "nearest_neighbours_Å": {"V–O": 1.87, "Al–O": 1.89, "Ca–O": 2.35}, "neighbours": {"Ca": "10 O at 2.35 to 2.91 Å [2 more O at 3.03 Å]", "Al": "6 O (2 at 1.89 and 4 at 1.90 Å) [AlO₆ octahedron]", "V": "6 O (4 at 1.87 and 2 at 1.88 Å) [VO₆ octahedron]", "O1": "1 V at 1.87 Å, 1 Al at 1.89 Å (V–O–Al 161°) and 4 Ca (2 at 2.35 to 2.47 and 2 at 2.84 to 2.91 Å)", "O2": "1 V at 1.87 Å, 1 Al at 1.90 Å (V–O–Al 161°) and 3 Ca (1 at 2.37, 1 at 2.56 and 1 at 2.59 Å)", "O3": "1 V at 1.88 Å, 1 Al at 1.90 Å (V–O–Al 161°) and 3 Ca (1 at 2.37, 1 at 2.55 and 1 at 2.60 Å)"}, "shortest_distances_of_other_pairs_Å": {"Ca–Al": 3.1, "Ca–V": 3.11, "Ca–Ca": 3.68, "Al–V": 3.71}, "lowest_mixture_of_other_formulas": [{"formula": "Ca10V6O25", "space_group": "P-6", "share_of_atoms": 0.683, "formation_energy_eV_per_atom": -3.093, "structure_is_from": "the Materials Project"}, {"formula": "CaAl2O4", "space_group": "P2_1/m", "share_of_atoms": 0.233, "formation_energy_eV_per_atom": -3.327, "structure_is_from": "the Materials Project"}, {"formula": "Al2O3", "space_group": "R-3c", "share_of_atoms": 0.083, "formation_energy_eV_per_atom": -3.308, "structure_is_from": "the Materials Project"}], "energy_above_that_mixture_meV_per_atom": 46}, "structure": {"cell": {"a": 5.248, "b": 5.266, "c": 9.087, "beta": 125.24}, "sites": [["Ca", "4e", 0.2545, 0.0274, 0.7496], ["Al", "2a", 0, 0, 0], ["V", "2d", 0.5, 0, 0.5], ["O", "4e", 0.1936, 0.0086, 0.2516], ["O", "4e", 0.2515, 0.7184, 0.03], ["O", "4e", 0.3123, 0.2211, 0.0303]], "relaxed_in": "r²SCAN", "before_relaxation": {"source": "a calculated one from the Alexandria database", "space_group": "P2_1/c", "cell": {"a": 5.306, "b": 5.339, "c": 9.196, "beta": 125.21}, "sites": [["Ca", "4e", 0.2553, 0.0305, 0.7495], ["Al", "2a", 0, 0, 0], ["V", "2d", 0.5, 0, 0.5], ["O", "4e", 0.1895, 0.0104, 0.2508], ["O", "4e", 0.2504, 0.7171, 0.0317], ["O", "4e", 0.3156, 0.2186, 0.0322]]}}, "notes_on_the_results": {"notes": ["Through its 10 O, Ca shares faces with 2 Ca, 2 Al and 2 V, edges with 4 Ca, 2 Al and 2 V, and corners with 8 Ca. Through its 6 O, Al shares faces with 4 Ca, edges with 4 Ca, and corners with 6 V. Through its 6 O, V shares faces with 4 Ca, edges with 4 Ca, and corners with 6 Al.", "No moments survive from a start with parallel spins.", "The band gap is indirect, from a point near k = (0.33, 0.33, −0.33) to Γ. The least direct gap lies at the zone-boundary point k = (0.5, 0.5, −0.5). Here k is in the reciprocal axes of the conventional cell."]}, "run_times": {"relaxation_and_ground_state": ["The learned potential PET-OMat, first guess at the structure, which DFT may not use (20 atoms): 13 s on 4 vCPUs (AMD EPYC).", "r²SCAN single point (20 atoms, 48 k-points, spin-polarised): 20 s on 4 vCPUs (AMD EPYC).", "r²SCAN single point (20 atoms, 200 k-points): 9 s on 16 vCPUs (AMD EPYC).", "r²SCAN relaxation (20 atoms, 48 k-points, 6 steps): 9 s on 16 vCPUs (AMD EPYC).", "r²SCAN single point with band energies, 2 runs (20 atoms, 48 k-points): 8 s (bands at 103 k-points) and 8 s (bands at 52 k-points) on 16 vCPUs (AMD EPYC).", "r²SCAN single point with band energies (20 atoms, 48 k-points, bands at 10 k-points): 10 s on 4 vCPUs (AMD EPYC).", "Together these used 12 vCPU-minutes."]}}